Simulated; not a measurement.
{"series": "Wet etching by HF, with 3 further water molecules: M(OH)₂ with two M′H₃ groups, one of which leaves", "what_changes": "the elements M and M′", "about": "These values are gathered from the members' own records, and the series may have further members that aren't given here. A pair of members is compared in the methods that have both. The methods disagree on it if two put it in opposite orders, each by more than any stated margin, and it's otherwise too close to tell if one is within that margin. Signs are counted likewise. A percentage is null where the mean size is within the margin. Agreement between methods doesn't show that they're right.", "quantities": [{"quantity": "the free-energy barrier at 25 °C, in kJ/mol, as the largest rise from the separate reactants, their complex or an intermediate", "methods_and_checks": ["Each cluster is a free molecule, whose name gives the bond that breaks after a dash, or as atoms 1 and 2 of its SMILES, and one step's rate isn't a film's etch rate. The functionals' values are def2-TZVPD single points by PySCF 2.15.1, in SMD water unless another continuum is named, on B3LYP-D4's structures, which a learned potential proposed, and with B3LYP-D4's vibrations. Any CCSD(T) is Psi4 1.11's DLPNO, with MP2's correction to the basis limit and ωB97M-V's solvation. The separate reactants are the cluster alone, and the etchant with its waters, each at 1 mol/L but for water, which is pure. Every method's barrier is along the path whose top is the lowest found by ωB97M-V, though it may start from a minimum beside that path, and every method's highest free energy is on that same path, which needn't be the lowest by the other methods. These calculations missed their check against measurements. ωB97M-V's barriers are 13 kJ/mol (17%) off on average for molecules in water, and order 49 of 53 clearly different pairs rightly, but its differences are about as far off as the measured ones are large. Against films' etch rates it's 27 kJ/mol (30%) off for Si, Ge and their compounds, and 44 (54%) too low for metals' oxides. It orders only 24 of 35 clear pairs of films rightly, and wrongly makes nitride faster than silica in dilute HF, and Ge slower than Si in H₂O₂."], "members": [{"member": "Si(SiH₃)(OH)₂–SiH₃", "note": "Associative.", "ωB97M-V": 70.8, "PBE0-D3(BJ)": 73.2, "r²SCAN-D4": 69.5, "LC-ωPBE-D3(BJ)": 91.0, "CCSD(T)": 82.8, "ωB97M-V in C-PCM": 81.0}, {"member": "Si(GeH₃)(OH)₂–GeH₃", "note": "Associative. Its record lists a doubt.", "ωB97M-V": 53.7, "PBE0-D3(BJ)": 55.0, "r²SCAN-D4": 46.5, "LC-ωPBE-D3(BJ)": 71.9, "CCSD(T)": 69.4, "ωB97M-V in C-PCM": 61.8}, {"member": "Ge(SiH₃)(OH)₂–SiH₃", "note": "Associative.", "ωB97M-V": 148.5, "PBE0-D3(BJ)": 145.5, "r²SCAN-D4": 142.8, "LC-ωPBE-D3(BJ)": 162.8, "CCSD(T)": 163.9, "ωB97M-V in C-PCM": 153.8}, {"member": "Ge(GeH₃)(OH)₂–GeH₃", "note": "Associative.", "ωB97M-V": 130.4, "PBE0-D3(BJ)": 127.1, "r²SCAN-D4": 120.7, "LC-ωPBE-D3(BJ)": 145.7, "ωB97M-V in C-PCM": 132.9}], "agreement": {"margin": 4.0, "all methods": {"on_each_member's_sign": {"agree": 4, "disagree": 0}, "on_each_pair's_order": {"agree": 6, "disagree": 0}}, "PBE0-D3(BJ) against ωB97M-V": {"on_each_member's_sign": {"agree": 4, "disagree": 0}, "on_each_pair's_order": {"agree": 6, "disagree": 0}, "mean_difference": -0.65, "mean_absolute_difference_as_percent_of_the_mean_size": 2.5, "mean_absolute_difference_in_changes_between_members_as_percent_of_their_mean_size": 6.2}, "r²SCAN-D4 against ωB97M-V": {"on_each_member's_sign": {"agree": 4, "disagree": 0}, "on_each_pair's_order": {"agree": 6, "disagree": 0}, "mean_difference": -5.97, "mean_absolute_difference_as_percent_of_the_mean_size": 5.9, "mean_absolute_difference_in_changes_between_members_as_percent_of_their_mean_size": 7.8}, "LC-ωPBE-D3(BJ) against ωB97M-V": {"on_each_member's_sign": {"agree": 4, "disagree": 0}, "on_each_pair's_order": {"agree": 6, "disagree": 0}, "mean_difference": 17.0, "mean_absolute_difference_as_percent_of_the_mean_size": 16.9, "mean_absolute_difference_in_changes_between_members_as_percent_of_their_mean_size": 6.0}, "ωB97M-V in C-PCM against ωB97M-V": {"on_each_member's_sign": {"agree": 4, "disagree": 0}, "on_each_pair's_order": {"agree": 6, "disagree": 0}, "mean_difference": 6.53, "mean_absolute_difference_as_percent_of_the_mean_size": 6.5, "mean_absolute_difference_in_changes_between_members_as_percent_of_their_mean_size": 7.5}, "CCSD(T) against ωB97M-V": {"on_each_member's_sign": {"agree": 3, "disagree": 0}, "on_each_pair's_order": {"agree": 3, "disagree": 0}, "mean_difference": 14.4, "mean_absolute_difference_as_percent_of_the_mean_size": 15.8, "mean_absolute_difference_in_changes_between_members_as_percent_of_their_mean_size": 3.9}}}, {"quantity": "the path's highest free energy above the separate reactants at 25 °C, in kJ/mol", "methods_and_checks": ["Each cluster is a free molecule, whose name gives the bond that breaks after a dash, or as atoms 1 and 2 of its SMILES, and one step's rate isn't a film's etch rate. The functionals' values are def2-TZVPD single points by PySCF 2.15.1, in SMD water unless another continuum is named, on B3LYP-D4's structures, which a learned potential proposed, and with B3LYP-D4's vibrations. Any CCSD(T) is Psi4 1.11's DLPNO, with MP2's correction to the basis limit and ωB97M-V's solvation. The separate reactants are the cluster alone, and the etchant with its waters, each at 1 mol/L but for water, which is pure. Every method's barrier is along the path whose top is the lowest found by ωB97M-V, though it may start from a minimum beside that path, and every method's highest free energy is on that same path, which needn't be the lowest by the other methods. These calculations missed their check against measurements. ωB97M-V's barriers are 13 kJ/mol (17%) off on average for molecules in water, and order 49 of 53 clearly different pairs rightly, but its differences are about as far off as the measured ones are large. Against films' etch rates it's 27 kJ/mol (30%) off for Si, Ge and their compounds, and 44 (54%) too low for metals' oxides. It orders only 24 of 35 clear pairs of films rightly, and wrongly makes nitride faster than silica in dilute HF, and Ge slower than Si in H₂O₂."], "members": [{"member": "Si(SiH₃)(OH)₂–SiH₃", "ωB97M-V": 70.8, "PBE0-D3(BJ)": 73.2, "r²SCAN-D4": 69.5, "LC-ωPBE-D3(BJ)": 91.0, "CCSD(T)": 82.8, "ωB97M-V in C-PCM": 81.0}, {"member": "Si(GeH₃)(OH)₂–GeH₃", "ωB97M-V": 53.7, "PBE0-D3(BJ)": 55.0, "r²SCAN-D4": 46.5, "LC-ωPBE-D3(BJ)": 71.9, "CCSD(T)": 69.4, "ωB97M-V in C-PCM": 61.8}, {"member": "Ge(SiH₃)(OH)₂–SiH₃", "ωB97M-V": 148.5, "PBE0-D3(BJ)": 145.5, "r²SCAN-D4": 142.8, "LC-ωPBE-D3(BJ)": 162.8, "CCSD(T)": 163.9, "ωB97M-V in C-PCM": 153.8}, {"member": "Ge(GeH₃)(OH)₂–GeH₃", "ωB97M-V": 130.4, "PBE0-D3(BJ)": 127.1, "r²SCAN-D4": 120.7, "LC-ωPBE-D3(BJ)": 145.7, "ωB97M-V in C-PCM": 132.9}], "agreement": {"margin": 4.0, "all methods": {"on_each_member's_sign": {"agree": 4, "disagree": 0}, "on_each_pair's_order": {"agree": 6, "disagree": 0}}, "PBE0-D3(BJ) against ωB97M-V": {"on_each_member's_sign": {"agree": 4, "disagree": 0}, "on_each_pair's_order": {"agree": 6, "disagree": 0}, "mean_difference": -0.65, "mean_absolute_difference_as_percent_of_the_mean_size": 2.5, "mean_absolute_difference_in_changes_between_members_as_percent_of_their_mean_size": 6.2}, "r²SCAN-D4 against ωB97M-V": {"on_each_member's_sign": {"agree": 4, "disagree": 0}, "on_each_pair's_order": {"agree": 6, "disagree": 0}, "mean_difference": -5.97, "mean_absolute_difference_as_percent_of_the_mean_size": 5.9, "mean_absolute_difference_in_changes_between_members_as_percent_of_their_mean_size": 7.8}, "LC-ωPBE-D3(BJ) against ωB97M-V": {"on_each_member's_sign": {"agree": 4, "disagree": 0}, "on_each_pair's_order": {"agree": 6, "disagree": 0}, "mean_difference": 17.0, "mean_absolute_difference_as_percent_of_the_mean_size": 16.9, "mean_absolute_difference_in_changes_between_members_as_percent_of_their_mean_size": 6.0}, "ωB97M-V in C-PCM against ωB97M-V": {"on_each_member's_sign": {"agree": 4, "disagree": 0}, "on_each_pair's_order": {"agree": 6, "disagree": 0}, "mean_difference": 6.53, "mean_absolute_difference_as_percent_of_the_mean_size": 6.5, "mean_absolute_difference_in_changes_between_members_as_percent_of_their_mean_size": 7.5}, "CCSD(T) against ωB97M-V": {"on_each_member's_sign": {"agree": 3, "disagree": 0}, "on_each_pair's_order": {"agree": 3, "disagree": 0}, "mean_difference": 14.4, "mean_absolute_difference_as_percent_of_the_mean_size": 15.8, "mean_absolute_difference_in_changes_between_members_as_percent_of_their_mean_size": 3.9}}}, {"quantity": "the free energy of the whole reaction with the neutral reagent, between separate molecules with no explicit water at 25 °C, in kJ/mol", "methods_and_checks": ["Each cluster is a free molecule, whose name gives the bond that breaks after a dash, or as atoms 1 and 2 of its SMILES, and one step's rate isn't a film's etch rate. The functionals' values are def2-TZVPD single points by PySCF 2.15.1, in SMD water unless another continuum is named, on B3LYP-D4's structures, which a learned potential proposed, and with B3LYP-D4's vibrations. Any CCSD(T) is Psi4 1.11's DLPNO, with MP2's correction to the basis limit and ωB97M-V's solvation. The separate reactants are the cluster alone, and the etchant with its waters, each at 1 mol/L but for water, which is pure.", "Against eight measured equilibria, ωB97M-V's net reactions are 28 kJ/mol (109%) too favourable for the four in which HF replaces a borate's OH, and 6 (47%) off on average for the rest.", "Against the NBS tables (Wagman et al., J. Phys. Chem. Ref. Data 11, Suppl. 2, 1982), ωB97M-V in SMD hydrates a lone HF 14 kJ/mol (43%) too weakly, and a water 4 kJ/mol (16%) too strongly, which by itself makes the side with HF too high."], "members": [{"member": "Si(SiH₃)(OH)₂–SiH₃", "ωB97M-V": -163.4, "PBE0-D3(BJ)": -140.1, "r²SCAN-D4": -158.7, "LC-ωPBE-D3(BJ)": -147.7, "CCSD(T)": -158.3, "ωB97M-V in C-PCM": -165.0}, {"member": "Si(GeH₃)(OH)₂–GeH₃", "ωB97M-V": -146.1, "PBE0-D3(BJ)": -128.3, "r²SCAN-D4": -145.7, "LC-ωPBE-D3(BJ)": -135.7, "CCSD(T)": -141.7, "ωB97M-V in C-PCM": -146.4}, {"member": "Ge(SiH₃)(OH)₂–SiH₃", "ωB97M-V": -73.9, "PBE0-D3(BJ)": -56.6, "r²SCAN-D4": -72.8, "LC-ωPBE-D3(BJ)": -64.5, "CCSD(T)": -65.0, "ωB97M-V in C-PCM": -73.4}, {"member": "Ge(GeH₃)(OH)₂–GeH₃", "ωB97M-V": -57.6, "PBE0-D3(BJ)": -43.6, "r²SCAN-D4": -58.6, "LC-ωPBE-D3(BJ)": -52.6, "CCSD(T)": -48.6, "ωB97M-V in C-PCM": -55.9}], "agreement": {"margin": 4.0, "all methods": {"on_each_member's_sign": {"agree": 4, "disagree": 0}, "on_each_pair's_order": {"agree": 6, "disagree": 0}}, "PBE0-D3(BJ) against ωB97M-V": {"on_each_member's_sign": {"agree": 4, "disagree": 0}, "on_each_pair's_order": {"agree": 6, "disagree": 0}, "mean_difference": 18.1, "mean_absolute_difference_as_percent_of_the_mean_size": 16.4, "mean_absolute_difference_in_changes_between_members_as_percent_of_their_mean_size": 7.3}, "r²SCAN-D4 against ωB97M-V": {"on_each_member's_sign": {"agree": 4, "disagree": 0}, "on_each_pair's_order": {"agree": 6, "disagree": 0}, "mean_difference": 1.3, "mean_absolute_difference_as_percent_of_the_mean_size": 1.6, "mean_absolute_difference_in_changes_between_members_as_percent_of_their_mean_size": 4.6}, "LC-ωPBE-D3(BJ) against ωB97M-V": {"on_each_member's_sign": {"agree": 4, "disagree": 0}, "on_each_pair's_order": {"agree": 6, "disagree": 0}, "mean_difference": 10.1, "mean_absolute_difference_as_percent_of_the_mean_size": 9.2, "mean_absolute_difference_in_changes_between_members_as_percent_of_their_mean_size": 8.5}, "CCSD(T) against ωB97M-V": {"on_each_member's_sign": {"agree": 4, "disagree": 0}, "on_each_pair's_order": {"agree": 6, "disagree": 0}, "mean_difference": 6.85, "mean_absolute_difference_as_percent_of_the_mean_size": 6.2, "mean_absolute_difference_in_changes_between_members_as_percent_of_their_mean_size": 4.5}, "ωB97M-V in C-PCM against ωB97M-V": {"on_each_member's_sign": {"agree": 4, "disagree": 0}, "on_each_pair's_order": {"agree": 6, "disagree": 0}, "mean_difference": 0.075, "mean_absolute_difference_as_percent_of_the_mean_size": 0.9, "mean_absolute_difference_in_changes_between_members_as_percent_of_their_mean_size": 2.7}}}]}